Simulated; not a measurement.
{"formula": "Rb2MgF4", "space_group": "I4/mmm", "property": "dielectric response", "method": {"name": "r²SCAN perturbation theory, at 0 K", "program": "dft", "known_error": "In our tests against measurements, in r²SCAN, electronic permittivities of main-group and closed-shell compounds were typically 4% too high (65 crystals), and static ones under 20 were 4% off (85, mostly measured at room temperature)."}, "notes": ["The indices and the reflectance, at normal incidence, hold well below the gap and above the vibrations, and the polarisability is by Clausius and Mossotti's relation. A single permittivity is a mean over directions, and the single index and the reflectance follow from the mean electronic permittivity. The principal indices are listed lowest first, and the birefringence is their spread.", "Tensors have x along a and y in the plane of a and b, and a Born tensor is that of the atom at its site's listed position, with a row for each direction of the field. An element's sites are numbered in the structure's order.", "The listed frequencies are harmonic, at Γ and transverse, with each degenerate set given once. Stability away from Γ wasn't calculated.", "The remaining notes are on the crystal's structure and ground state.", "The gap of a halide in r²SCAN is typically 25 to 35% too narrow, by our tests."], "structure": {"cell": {"a": 4.052, "c": 13.791}, "sites": [["Rb", "4e", 0, 0, 0.3513], ["Mg", "2a", 0, 0, 0], ["F", "4c", 0, 0.5, 0], ["F", "4e", 0, 0, 0.1446]], "relaxed_in": "r²SCAN", "starting_structure": "a calculated one from the Materials Project"}, "values": {"static_permittivity": 5.65, "electronic_permittivity": 2.08, "ionic_permittivity": 3.57, "refractive_index": 1.44, "principal_refractive_indices": [1.438, 1.443, 1.443], "birefringence": 0.005, "reflectance_below_the_gap": 0.033, "electronic_polarisability_Å3_per_formula_unit": 7.14, "static_permittivity_tensor": [[5.9, 0, 0], [0, 5.9, 0], [0, 0, 5.14]], "electronic_permittivity_tensor": [[2.08, 0, 0], [0, 2.08, 0], [0, 0, 2.07]], "born_charges_e": [{"site": "Rb", "mean": 1.22}, {"site": "Mg", "mean": 2.0, "tensor": [[2.04, 0, 0], [0, 2.04, 0], [0, 0, 1.94]]}, {"site": "F1", "mean": -1.1, "tensor": [[-1.03, 0, 0], [0, -1.26, 0], [0, 0, -1.0]]}, {"site": "F2", "mean": -1.13, "tensor": [[-1.1, 0, 0], [0, -1.1, 0], [0, 0, -1.19]]}], "infrared_active_frequencies_cm-1": [140, 145, 192, 284, 327, 416, 428], "permittivity_that_each_adds": [1.38, 0.76, 0.16, 0.75, 0.01, 0.25, 0.26], "other_optical_frequencies_cm-1": [83, 122, 196, 216, 333], "highest_polar_longitudinal_frequency_cm-1": 510}, "ground_state": {"method": "r²SCAN", "program": "dft", "energy_above_hull_meV_per_atom": 0, "magnetic_order": "none"}, "notes_on_the_results": {"notes": ["Of the 3.57 that the ions add to the mean permittivity, 1.38 comes from the vibration at 140 cm⁻¹ (kinetic energy 48% F, 37% Rb and 15% Mg), 0.76 from that at 145 cm⁻¹ (51% F, 37% Rb and 12% Mg) and 0.75 from that at 284 cm⁻¹ (53% F and 47% Mg). The polar vibrations' mean frequency, weighted by what each adds and taken over inverse squares, is 170 cm⁻¹.", "The lowest optical vibration's kinetic energy is 96% Rb, and the highest one's 75% Mg and 25% F.", "The structure's symmetry forbids piezoelectricity."]}, "run_times": {"this_property": ["r²SCAN DFPT Γ-point phonons, permittivity and Born charges with their ground state (7 atoms, 72 k-points, further k-points of its own for the field's response): 18 s on 4 vCPUs (AMD EPYC)."]}}